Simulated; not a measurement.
{"formula": "BaCrS2", "space_group": "P4/nmm", "property": "vacancy", "of": {"defect": "S vacancy", "site": ["S", "2a", 0.75, 0.25, 0], "charge": 0}, "method": {"name": "r²SCAN supercell, relaxed in a fixed cell", "program": "dft", "known_error": "In 25 pure metals the vacancy's energy was 0.3 eV from the measured one on average and up to 1.1 eV off; no alloy or metallic compound was checked, and of magnetic compounds only two oxides, whose O vacancies were 0.3 and 0.9 eV too high."}, "notes": ["It is in an antiferromagnetic supercell of 80 atoms that repeats every 10.3 Å.", "In the compound the chemical potential of S is at most its element's, and wherever it is lower, the vacancy costs less by as much.", "An element's sites are numbered in the order in which the structure lists them.", "The remaining notes are on the crystal's structure and ground state.", "r²SCAN can give a metal moments that are too large, or that the real one lacks, and can choose the wrong order.", "r²SCAN puts the magnetic metals Cr, Fe and Co too low in energy beside many of their compounds, so this crystal's energy above the hull may be too high."], "caution": "The crystal's structure or ground state is in some doubt; see the notes after the results.", "structure": {"origin_choice": 2, "cell": {"a": 4.615, "c": 9.147}, "sites": [["Ba", "2c", 0.25, 0.25, 0.3114], ["Cr", "2c", 0.25, 0.25, 0.9158], ["S", "2a", 0.75, 0.25, 0], ["S", "2c", 0.25, 0.25, 0.6512]], "relaxed_in": "r²SCAN", "starting_structure": "a measured one from the Crystallography Open Database"}, "values": {"formation_energy_with_its_atom_put_in_its_element_eV": 3.77, "the_same_with_no_atom_moved_eV": 3.85, "element_as": "orthorhombic S₈ (space group Fddd)", "change_of_net_moment_muB": 1.9}, "ground_state": {"method": "r²SCAN", "program": "dft", "energy_above_hull_meV_per_atom": 14, "magnetic_order": "antiferromagnetic", "kind_of_order_is_decided_in_this_method": false}, "notes_on_the_results": {"notes": ["Of the sites that DFT relaxed, the cheapest is S1.", "Relaxing moves the nearest atoms: 4 Cr by 0.11 Å outwards.", "A learned potential (PET-OMat) gave DFT its first guesses. It also pushed the atoms around this vacancy to look for other minima, and the lowest that it reached in that way led DFT to a higher form. Also relaxed: S2, 0.41 eV higher (its largest move is S's 0.12 Å); S1 from a pushed guess, 1.19 eV higher (its largest move is Cr's 1.00 Å and its shortest new contact is Cr–Cr at 2.62 Å). That comparison is only on the relaxation's coarser k-points.", "The remaining notes are on the crystal's structure and ground state.", "The crystal's relaxation began in space group Pmmn with 8 atoms in the primitive cell, and ended within 0.03 Å of the higher symmetry of space group P4/nmm.", "The magnetic order is undecided, since the lowest states are too close to rank with confidence.", "The Cr ions lie on a symmetry axis and, by a rough count from the net moment, may have their d level partly filled, and no run started from a Jahn–Teller distortion that alternates from ion to ion. So r²SCAN could have missed a gap that needs such a distortion, or an order of the orbitals or charges.", "The ground state's bands, in r²SCAN, touch or overlap only slightly, and that functional can close a real gap."]}, "run_times": {"this_property": ["The learned potential PET-OMat, relaxations of a supercell with a vacancy (79 atoms, 2 defect positions): 35 s on 16 vCPUs (AMD EPYC).", "r²SCAN relaxation in a fixed cell, 4 runs (12 k-points, spin-polarised): from 4.3 min (79 atoms, 4 steps) to 7.5 min (79 atoms, 7 steps) on 16 vCPUs (Intel Xeon), summing to 21 min.", "r²SCAN single point, 3 runs (spin-polarised): from 1.7 min (16 atoms, 450 k-points) to 3.2 min (79 atoms, 12 k-points) on 16 vCPUs (Intel Xeon), summing to 7.8 min.", "r²SCAN single point (16 atoms, 60 k-points, spin-polarised): 51 s on 4 vCPUs (Intel Xeon).", "r²SCAN single point (79 atoms, 90 k-points, spin-polarised): 9.0 min on 32 vCPUs (Intel Xeon).", "Together these used 13 vCPU-hours.", "Its runs, timed or not, include those on the perfect crystal, but not any shared ones behind its element's energy."]}}